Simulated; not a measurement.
{"formula": "Sr2MgUO6", "space_group": "P2_1/c", "property": "point defect", "of": {"defect": "Sr vacancy"}, "method": {"name": "r²SCAN supercell at one k-point, searched from several starting structures in PBEsol, corrected for its size, and set against HSE06's band edges", "program": "VASP 6.6.1, with our DFT code for the band edges and the permittivity, and pydefect 0.10.1 for the correction", "known_error": "This sort of defect wasn't checked systematically, but donors' levels deeper than 0.1 eV were 0.4 eV from measured ones on average, and anion vacancies' 0.6 eV, and localised holes were up to 0.8 eV too deep; formation energies were 0.5 eV off for Schottky and Frenkel pairs, nearly all in halides, and a like calculation of neutral oxygen vacancies was 0.8 eV off."}, "notes": ["Charges from +4 to −2 were calculated, in a supercell of 80 atoms whose images lie 11.6 Å apart. There, at one mean-value k-point, away from Γ, VASP relaxed 63 defect structures with PBEsol, and then, with r²SCAN, the best at each charge that the defect held. A relaxation stops, often at its first step in the second functional, once it is predicted to gain under 4 meV more in the first or 8 meV in the second, and that gain is counted. One that runs out of steps may have up to 50 meV left. The size correction (after Kumagai and Oba) uses a static permittivity of 13.3 to 14.7 by axis.", "At a charge of 0 or above, the vacancy's holes can bond the anions around it in many ways. So further starting structures brought those anions together, or moved one towards the empty site. The most promising new structures, if any, were also relaxed in r²SCAN, and count where it finds them clearly lower. A still lower one isn't ruled out. Much of the conduction-band bottom lies on U, whose 5f levels r²SCAN misplaces, so the defect's levels are less sure than usual.", "The remaining notes are on the crystal's structure and ground state.", "Where empty 5f levels set the gap, that in r²SCAN can be far narrower than a hybrid functional's, and we haven't tested it against measurement.", "With spin–orbit coupling a gap in r²SCAN is usually too narrow, so it needn't be nearer the real one than the gap without."], "caution": "Some of these results are doubtful; see the notes after them.", "structure": {"cell": {"a": 5.789, "b": 5.823, "c": 10.009, "beta": 125.16}, "sites": [["Sr", "4e", 0.2412, 0.0332, 0.7487], ["Mg", "2a", 0, 0, 0], ["U", "2d", 0.5, 0, 0.5], ["O", "4e", 0.1779, 0.2122, 0.462], ["O", "4e", 0.2468, 0.7167, 0.4592], ["O", "4e", 0.3268, 0.0186, 0.2518]], "relaxed_in": "r²SCAN", "starting_structure": "a calculated one from the Materials Project"}, "values": {"host_band_gap_eV": 4.04, "stable_charges": null, "transition_levels": [{"charges": "+3/+2", "above_valence_band_eV": null, "below_conduction_band_eV": null}, {"charges": "+2/+1", "above_valence_band_eV": null, "below_conduction_band_eV": null}, {"charges": "+1/-1", "above_valence_band_eV": 1.07, "below_conduction_band_eV": 2.96}, {"charges": "-1/-2", "above_valence_band_eV": 1.07, "below_conduction_band_eV": 2.96, "kind": "hole localised at the defect"}], "formation_energy_with_fermi_level_at_valence_band_top_eV": {"+3": 2.11, "+2": null, "+1": 2.96, "0": 4.05, "-1": 5.11, "-2": 6.18}, "formation_energy_with_fermi_level_in_mid_gap_eV": 2.14, "growth_for_these_energies": {"favours_the_defect": "most", "chemical_potentials_from_elements_at_0_K_eV": {"Sr": -5.4}, "in_equilibrium_with": ["the phases into which the crystal would decompose, in its place", "O₂ gas at 1000 K and 1 bar", "solid Sr₂UO₅ from the Materials Project", "solid SrUO₄ from the Materials Project"]}, "unpaired_electrons": {"+3": 1, "+2": 0, "+1": 1, "-1": 1, "-2": 0}, "capture_of_a_carrier": {"charge_before": 1, "captures": "electron", "zero_phonon_line_eV": 2.94, "relaxation_energy_eV": 1.13, "mean_phonon_energy_meV": 89, "huang_rhys_factor": 12.7, "classical_barrier_to_nonradiative_capture_eV": 0.73, "emission_peak_if_radiative_eV": 1.81, "emission_width_at_300_K_eV": 0.77}}, "ground_state": {"method": "r²SCAN", "program": "our DFT code", "energy_above_hull_meV_per_atom": 9, "magnetic_order": "none"}, "notes_on_the_results": {"notes": ["Aligned by the mean electrostatic potential, HSE06's valence-band top lies 0.78 eV below r²SCAN's, and its conduction-band bottom 0.87 eV above r²SCAN's, whose gap is 2.38 eV with the supercell's settings. These values leave out spin–orbit coupling, which narrows the ground state's gap by 0.29 eV. Unless it is said below, a deep level stays put while those edges move, so its depth changes by that edge's shift.", "The level (+1/−1) takes more than one electron at once, but there the charge 0 lies 0.02 eV higher, so near that a negative U isn't shown. At the level (−1/−2) the hole is localised on a single O (one with 1 Mg, 3 Sr and 1 U neighbours). Its energy is taken from the orbital that it empties, in the distorted cell with that orbital filled, since r²SCAN would spread it out, and moves with the valence-band top from r²SCAN to HSE06.", "At a charge of −2, its 8 nearest O (at first 2.52 to 2.91 Å away) move about 0.2 Å outwards. At a charge of +1, with one unpaired electron and 83% of the atoms' spin on two O, one O atom nearby moves 1.2 Å, and then has 1 O at 1.35 Å, while one other O atom moves 1.0 Å. At a charge of +3, with one unpaired electron and 87% of the atoms' spin on two O, one O atom nearby moves 1.1 Å, and then has 1 O at 1.34 Å, while 2 other O atoms move 1.0 to 1.1 Å, and 4 atoms have between them formed 2 O–O bonds of 1.34 to 1.48 Å. At a charge of −1 the defect has the localised hole. 66% of its orbital is on one O, with 6% on another O nearby. The first O's bond to U, of 2.03 Å, lengthens by 0.18 Å, its bond to Mg, of 2.08 Å, hardly changes, and its 3 bonds to Sr, of 2.68 to 3.19 Å, lengthen by between 0.04 and 0.18 Å.", "These energies put the crystal 9 meV per atom above its competing phases of other formulas, which is within the functional's error, so it is taken as level with them, which narrows the chemical potentials' range or fixes them.", "At a charge of +1 the defect can capture an electron from the conduction-band bottom, which frees 2.94 eV. The atoms then move, by 2.3 amu^½ Å in mass-weighted distance, and give 1.13 eV to phonons, so the emission peaks at 1.81 eV. Of that relaxation, 0.35 eV is the correction for the cell's size, mostly for the ions' polarisation beyond it. The motion and its forces are only those within the cell. By the forces that set off that motion, the phonons' mean energy is 89 meV, and so the Huang–Rhys factor is 13. That makes the band 0.74 eV wide at half its height in the cold, and 0.77 eV at 300 K. The two states' parabolas cross 0.73 eV up, which is the classical barrier to capture without light. Any error in HSE06's gap passes into these energies. This capture is at the level (+1/0), 1.10 eV above the valence-band top and 2.94 eV below the conduction-band bottom. That isn't among the levels above, since the state at a charge of 0 misses being stable by 0.02 eV where it comes nearest. In that state, one O atom nearby moves 1.0 Å, and then has 1 O at 1.50 Å, while one other O atom moves 0.9 Å. Stiff modes rule the phonons' mean energy, so the Huang–Rhys factor is a lower bound. The electron is taken from its band's edge, though by this method it first traps itself in this crystal, by 0.83 eV, which would lower the zero-phonon line by as much. In our tests in GaN, this method's emission peaks were 0.15 to 0.9 eV too low.", "The closed shell at a charge of +2 came out unstable beside a stable open one, from whose structure it wasn't started. So a lower form or spin of it may have been missed, and its energy and levels aren't settled. By this method a hole also traps itself in the perfect crystal, by 0.44 eV, so no more than the rest of its depth binds it to the defect.", "These numbers aren't settled, and are only for information. The charges that came out stable are +3, +1, −1 and −2. With the Fermi level at the valence-band top, the formation energy came out at 2.87 eV at a charge of +2. Counted from the valence-band top, the runs put the level (+3/+1) at 0.42 eV.", "O₂ is taken as no richer than at 1000 K and 1 bar, and all else is at 0 K. With the Fermi level less than 0.95 eV below the conduction-band bottom its energy is below zero, so it would form until it had pushed the Fermi level back.", "Its structure at a charge of +2 isn't described here, and may differ by bonds that are broken or made. Only the nearest neighbours are listed, so longer bonds may be left out. HSE06 often makes so wide a gap too narrow, by a few tenths of an eV or, in the widest, by over 2 eV, so levels may lie further from one edge or both than is given, and one just inside the true gap may be missed. The edges' error also passes into the formation energies of charged states, and of those with a shallow or localised carrier."]}, "run_times": {"this_property": ["Our DFT code, r²SCAN single point (20 atoms, 36 k-points): 13 s on 4 vCPUs (AMD EPYC).", "Our DFT code, HSE06 single point with band energies (20 atoms, 36 k-points, bands at 5 k-points): 2.4 min on 16 vCPUs (AMD EPYC).", "Our DFT code, r²SCAN single point with band energies (20 atoms, 64 k-points, bands at 4 k-points): 20 s on 4 vCPUs (Intel Xeon 6975P-C).", "Our DFT code, r²SCAN DFPT Γ-point phonons, permittivity and Born charges with their ground state (20 atoms, 60 k-points, 96-point k-mesh for the field's response in a reduced basis): 82 min on 4 vCPUs (Intel Xeon Platinum 8259CL).", "pydefect, finite-size charge corrections, 59 runs: 2 to 3 s each on 4 vCPUs, summing to 2.4 min.", "Its runs, timed or not, include those on the perfect crystal, and any on an element, but not those behind its hull of competing phases."]}}